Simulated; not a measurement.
{"subject": "Diffusion of one Al adatom on Al(111) with In in a quarter of its top layer", "series": ["Adatoms on Al(111) with In in a quarter of its top layer, in which the adatom changes", "Al adatoms on Al(111), with a solute in a quarter of its top layer, in which the solute changes"], "substrate": "The cell has Al₆₀In₄ and one adatom, in 11.28 × 11.28 Å at 60°, and is 22.4 Å high. It was cut from the fcc crystal (a = 3.990 Å in r²SCAN+rVV10), with close-packed rows along x, and its lowest 32 atoms are held. The added element's arrangement is a chosen model, p(2×2), and wasn't compared with others, such as mixed, clustered or misfitted ones. The clean slab was relaxed in each semilocal method, also from one random shake, which found nothing lower by over 0.02 eV. No other reconstruction was tried, whatever the real face does.", "method": {"r²SCAN+rVV10": "Plane-wave PAW in the DFT code, with a cutoff of 450 eV (the middle of a smooth one), 3 × 3 k-points centred on Γ, Gaussian smearing of 0.15 eV extrapolated to zero, and a dipole correction. Sites and saddles were run without spin, unless a test of each found a lower magnetic state. Each site and saddle is converged to 0.03 eV/Å on DFT's own forces, and each saddle's DFT curvature along its path is negative or nearly zero, unless a doubt says otherwise. Forces had an SCF tolerance of 1e-6 eV an atom, which is looser than the default. Each energy had the default, and the program's search for lower electronic states.", "PBEsol": "Converged in the same way at its own lattice constant (+0.6%), with a cutoff of 420 eV. Its points began at r²SCAN+rVV10's, and it had no search of its own for other sites or paths.", "RPBE": "Converged in the same way at its own lattice constant (+1.9%), with a cutoff of 420 eV. Its points began at r²SCAN+rVV10's, and it had no search of its own for other sites or paths.", "search": "The learned potential PET-MAD-S v1.6.0, corrected to this case's 29 r²SCAN+rVV10 points, proposed the structures. From 8 unlike places it found 2 sites and traced 1 path between sites, and 5 exchanges with one surface atom, of which DFT followed the lowest if it came within about 0.6 eV of the hops. Every energy here is DFT's, but which sites a saddle joins, and the stability of each point in other directions, rest on that corrected potential.", "left_out": "The energies have no zero-point or thermal part, and no spin–orbit coupling. The cell is neutral, and the surface has no defects but those named."}, "known_errors": ["No measurement on a strained, capped, alloyed or partly covered metal was compared. Against 87 measured barriers on flat faces, mostly of metals, r²SCAN+rVV10's median error is 26% (0.08 eV), more often too high than too low, which misses our mark of 20%. Between cases that share an adatom or a substrate and differ by over 0.1 eV, it has the right order in 169 of 186 pairs, with a mean error of 47% of the mean difference. The measurements have errors too, and those of different laboratories sometimes differ severalfold. On the 67 that all three have, the median errors are 25% in r²SCAN+rVV10, 26% in PBEsol and 19% in RPBE.", "Against 26 measured adsorption energies of metal atoms, nearly all on metals, r²SCAN+rVV10's median error is 26% (0.53 eV; always guessing the measured median gives 15%), and it binds too strongly in 21. That misses our mark of 10%.", "A harder search from other starts, begun on another potential, was made for 24 random cases of this sort. It changed none of 31 barriers by over 0.03 eV, and 2 more had a value in only one of the searches. Rearranged structures are only met by chance, and it met one over 0.1 eV below the usual search's lowest in 1 of those cases. In one its lowest site was 1.6 eV (20%) higher.", "In 15 random cases on flat metals, two more layers with a finer k-mesh and more vacuum changed barriers by a mean of 0.01 eV (2% of their mean size) and at most 0.03 eV, and adsorption energies by a mean of 0.04 eV (1% or less of their mean size) and at most 0.14 eV. In 1 case the larger cell gave no barrier. In one more the two cells' lowest sites were unlike structures, 2.8 eV apart.", "In 11 random cases on flat metals, a wider cell changed barriers by a mean of 0.01 eV (3% of their mean size) and at most 0.07 eV, and adsorption energies by a mean of 0.04 eV (1% of their mean size) and at most 0.11 eV. In one more the two cells' lowest sites were unlike structures, 1.1 eV apart."], "meanings": "An adsorption energy is from the clean slab and the free atom, and is negative where the atom binds. A barrier for hopping is the highest saddle on the lowest route that was found from the adatom's lowest site to a copy of it, less that site's energy. A structure counts as rearranged, and not as a site, if an atom of the slab has left its place, or if the adatom lies over 2 Å below where it would touch the slab from above (by covalent radii). In an exchange the adatom takes a surface atom's place, and that atom becomes the adatom. Its barrier also counts from the lowest site.", "energies_eV": {"barrier for hopping, in the easiest direction": {"r²SCAN+rVV10": 0.475, "PBEsol": 0.45, "RPBE": 0.498}, "barrier for exchange with a surface atom": {"r²SCAN+rVV10": 0.519, "PBEsol": 0.548, "RPBE": 0.528}, "adsorption energy": {"r²SCAN+rVV10": -2.995, "PBEsol": -3.167, "RPBE": -2.628}}, "agreement_between_methods": ["The barrier for hopping spans 0.048 eV among these 3 methods, or 10% of their mean size.", "The adsorption energy spans 0.539 eV among these 3 methods, or 18% of their mean size.", "Of the easiest hop and exchange, the easiest hop is lower in r²SCAN+rVV10, PBEsol and RPBE.", "They agree on the sign of each energy that more than one of them gives."], "rates_per_second": {"about": "At 25, 100, 250 and 400 °C, for crossing one copy of that saddle from the site that its barrier counts from, by transition-state theory with no tunnelling or recrossing. Every method takes r²SCAN+rVV10's prefactors, which treat the adatom alone, on a held slab, as a quantum harmonic oscillator. The prefactors haven't been checked against measurements, and an error of 0.1 eV in a barrier changes a rate 49-fold at 25 °C and 5.6-fold at 400 °C.", "hopping, in the easiest direction": {"prefactor": "2.4e12, 2.4e12, 2.4e12, 2.4e12 (from vibrations of 3.8, 3.8 and 6.2 THz at the site, and 5.5 and 6.9 THz across the saddle)", "r²SCAN+rVV10": "2.2e4, 9.1e5, 6.3e7, 6.6e8", "PBEsol": "5.8e4, 2.0e6, 1.1e8, 1.0e9", "RPBE": "9.0e3, 4.4e5, 3.8e7, 4.4e8", "fastest_over_slowest": "6.5, 4.4, 2.9, 2.3"}, "exchange with a surface atom": {"prefactor": "2.4e12, 2.4e12, 2.4e12, 2.4e12 (assumed to be that for hopping in the easiest direction, so these rates may be tenfold off or more)", "r²SCAN+rVV10": "4.0e3, 2.3e5, 2.4e7, 3.1e8", "PBEsol": "1.3e3, 9.4e4, 1.2e7, 1.9e8", "RPBE": "2.8e3, 1.7e5, 1.9e7, 2.6e8", "fastest_over_slowest": "3.1, 2.5, 1.9, 1.6"}}, "routes_in_r²SCAN+rVV10": {"barrier for hopping, in the easiest direction": "Routes of this height span the whole plane. On the corrected potential one of them has 2 moves, of 3.3 and 3.3 Å, and advances by (2.8, 4.9) Å.", "barrier for exchange with a surface atom": "On the corrected potential the In atom that is pushed out ends 5.8 Å from where the adatom was."}, "sites_and_saddles_in_r²SCAN+rVV10": {"lowest site": {"place": "an hcp hollow (above an atom of the second layer)", "nearest_neighbours_A": "3 Al at 2.71, 3 In at 3.26", "height_over_the_clean_slab's_outermost_atom_A": 0.86, "most_displaced_atom_of_the_slab": "In, by 0.15 Å", "adatom's_Bader_charge_e": 0.09, "adatom's_Hirshfeld_moment_muB": 0.0, "change_in_the_work_function_eV": 0.02, "atoms_around_the_adatom_A": "Al 0.00 0.00 0.00; Al 0.00 -1.69 -2.12; Al -1.46 0.85 -2.12; Al 1.46 0.85 -2.12; In -2.75 -1.59 -0.74; In 2.75 -1.59 -0.74; In 0.00 3.18 -0.74"}, "saddle of the hop": {"energy_over_the_lowest_site_eV": 0.475, "place": "0.5 Å from a bridge", "nearest_neighbours_A": "1 Al at 2.57, 1 In at 2.67", "height_over_the_clean_slab's_outermost_atom_A": 0.93, "most_displaced_atom_of_the_slab": "In, by 0.64 Å", "adatom's_Hirshfeld_moment_muB": 0.0, "change_in_the_work_function_eV": 0.01, "adatom's_rough_share_of_the_motion_along_the_path": 0.88, "atoms_around_the_adatom_A": "Al 0.00 0.00 0.00; Al 0.52 1.04 -2.29; In -1.36 -2.14 -0.84; Al 1.58 -1.54 -1.98; Al -2.25 0.69 -1.97; In 1.79 3.23 -0.80; Al 3.28 0.83 -2.12; Al -1.02 3.33 -2.10"}, "saddle of the exchange": {"energy_over_the_lowest_site_eV": 0.519, "nearest_neighbours_A": "1 Al at 2.58, 1 Al at 2.62, 1 In at 2.64", "height_over_the_clean_slab's_outermost_atom_A": 0.63, "most_displaced_atom_of_the_slab": "In, by 1.24 Å, with its neighbours 1 Al at 2.64, 1 Al at 2.74, 1 Al at 2.77 Å", "adatom's_Hirshfeld_moment_muB": 0.0, "change_in_the_work_function_eV": -0.06, "adatom's_rough_share_of_the_motion_along_the_path": 0.45, "atoms_around_the_adatom_A": "Al 0.00 0.00 0.00; Al -1.41 1.11 -1.86; Al 1.57 1.04 -1.81; In 0.17 -2.63 -0.07; Al -2.42 -1.50 -1.70; Al 2.72 -1.54 -1.72; Al 0.11 3.45 -1.81; Al 0.10 0.06 -4.05"}, "end of the exchange": {"nearest_neighbours_A": "1 Al at 2.78, 1 Al at 2.79, 1 Al at 2.81, 2 Al at 2.82, 2 Al at 2.83, 2 Al at 2.84", "height_over_the_clean_slab's_outermost_atom_A": -1.17, "most_displaced_atom_of_the_slab": "In, by 3.66 Å, with its neighbours 1 Al at 2.91, 2 Al at 2.97, 2 In at 3.35 Å", "adatom's_Bader_charge_e": 0.03, "adatom's_Hirshfeld_moment_muB": 0.0, "change_in_the_work_function_eV": -0.06, "atoms_around_the_adatom_A": "Al 0.00 0.00 0.00; Al 1.41 2.40 0.00; Al -1.42 2.40 0.00; Al 0.00 1.58 -2.32; Al -2.82 -0.05 0.00; Al 2.82 -0.05 0.00; Al -1.42 -2.45 -0.02; Al 1.42 -2.45 -0.02; Al -1.41 -0.85 -2.32; Al 1.41 -0.85 -2.32; Al -2.83 1.57 -2.29; Al 2.83 1.57 -2.29; Al 0.00 -3.31 -2.31"}, "other site 1": {"energy_over_the_lowest_site_eV": 0.085, "place": "an fcc hollow (above no atom of the second layer)", "nearest_neighbours_A": "3 Al at 2.71, 3 In at 3.24", "height_over_the_clean_slab's_outermost_atom_A": 0.88, "most_displaced_atom_of_the_slab": "In, by 0.21 Å", "adatom's_Bader_charge_e": 0.08, "adatom's_Hirshfeld_moment_muB": 0.0, "change_in_the_work_function_eV": 0.0, "atoms_around_the_adatom_A": "Al 0.00 0.00 0.00; Al 1.46 -0.84 -2.12; Al 0.00 1.69 -2.12; Al -1.47 -0.84 -2.12; In 0.00 -3.15 -0.76; In 2.73 1.57 -0.76; In -2.73 1.58 -0.76"}}, "clean_surface": {"work_function_eV": {"r²SCAN+rVV10": 4.18, "PBEsol": 4.08, "RPBE": 3.89}}, "free_atom": {"moment_muB": {"r²SCAN+rVV10": 1.0, "PBEsol": 1.0, "RPBE": 1.0}}, "run_times": ["r²SCAN+rVV10 relaxation of a bulk metal in the DFT code (1 atoms): 7 s on 8 vCPUs (AMD EPYC).", "r²SCAN+rVV10 relaxation of a clean slab (64 atoms): 98 s on 16 vCPUs (AMD EPYC).", "search for sites and paths on the learned potential PET-MAD-S v1.6.0 (65 atoms): 470 s on 8 vCPUs (AMD EPYC).", "r²SCAN+rVV10 single points that steer the search in the DFT code, 5 runs (65 atoms): 19 to 131 s each on 16 vCPUs (AMD EPYC, Intel Xeon).", "search for sites and paths on the learned potential PET-MAD-S v1.6.0, corrected to the DFT points so far, 4 runs (65 atoms): 481 to 530 s each on 8 vCPUs (AMD EPYC, Intel Xeon).", "r²SCAN+rVV10 points that settle a minimum, and its search for lower states, in the DFT code, 3 runs (65 atoms): 86 to 202 s each on 16 vCPUs (AMD EPYC, AMD EPYC 9755, Intel Xeon 6975P-C).", "r²SCAN+rVV10 points that settle a saddle, and its search for lower states, in the DFT code, 3 runs (65 atoms): 124 to 285 s each on 16 vCPUs (AMD EPYC, AMD EPYC 9755).", "r²SCAN+rVV10 single point of a clean slab, with the search for lower states, in the DFT code (64 atoms): 115 s on 16 vCPUs (AMD EPYC).", "r²SCAN+rVV10 states of a free atom in the DFT code (1 atoms): 222 s on 8 vCPUs (AMD EPYC).", "r²SCAN+rVV10 single points for the adatom's vibrations in the DFT code, 2 runs (65 atoms): 148 to 155 s each on 16 vCPUs (Intel Xeon, Intel Xeon Platinum 8488C).", "PBEsol relaxation of a bulk metal in the DFT code (1 atoms): 5 s on 8 vCPUs (AMD EPYC).", "PBEsol relaxation of a clean slab, 2 runs (64 atoms): 16 to 139 s each on 16 vCPUs (Intel Xeon, Intel Xeon 6975P-C).", "PBEsol single point of a clean slab, with the search for lower states, in the DFT code (64 atoms): 109 s on 16 vCPUs (Intel Xeon 6975P-C).", "PBEsol states of a free atom in the DFT code (1 atoms): 65 s on 8 vCPUs (AMD EPYC).", "PBEsol points that settle a minimum, and its search for lower states, in the DFT code, 2 runs (65 atoms): 100 to 301 s each on 16 vCPUs (Intel Xeon, Intel Xeon 6975P-C).", "PBEsol points that settle a saddle, and its search for lower states, in the DFT code, 2 runs (65 atoms): 94 to 119 s each on 16 vCPUs (Intel Xeon 6975P-C).", "RPBE relaxation of a bulk metal in the DFT code (1 atoms): 6 s on 8 vCPUs (AMD EPYC).", "RPBE relaxation of a clean slab, 2 runs (64 atoms): 19 to 105 s each on 16 vCPUs (Intel Xeon, Intel Xeon 6975P-C).", "RPBE single point of a clean slab, with the search for lower states, in the DFT code (64 atoms): 91 s on 16 vCPUs (AMD EPYC).", "RPBE states of a free atom in the DFT code (1 atoms): 41 s on 8 vCPUs (AMD EPYC).", "RPBE points that settle a minimum, and its search for lower states, in the DFT code, 2 runs (65 atoms): 154 to 327 s each on 16 vCPUs (Intel Xeon).", "RPBE points that settle a saddle, and its search for lower states, in the DFT code, 2 runs (65 atoms): 126 to 138 s each on 16 vCPUs (Intel Xeon 6975P-C)."]}